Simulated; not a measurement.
{"formula": "CuPdGaO4", "space_group": "Imma", "property": "orbital make-up of the electronic states", "method": {"name": "r²SCAN+U (U = 3 eV on Cu), with Löwdin's projections of the states", "program": "our DFT code", "known_error": "In our tests on eleven compounds of Cr to Ni, VASP's U, which acts on other orbitals than our DFT code's, gave the d states 1 to 9 points more of the valence edge, in one made the lowest empty state another band's, and moved the d states' centre up by up to 0.4 eV and the anion's p down by up to 0.6 in the five where those were compared, while another choice of orbitals often changes a share by 10 to 60% of itself."}, "notes": ["Our DFT code projects the states on free atoms' orbitals, made orthogonal by Löwdin's method, and our own script averages over energy, so counts and shares are approximate.", "A shell's centre is the mean energy of the middle 80% of its filled states, over all its element's atoms, and its marks are the means around their 10% and 90% points. Its count includes its share of the bonds, so a formally empty shell has one too.", "What a shell has below the lowest energy that is counted, as in the 2s bands of N, O and F, is left out, so its count can be short.", "Energies are from the valence-band top, and states are counted down to −12 eV, or −17 for Ga 4s. A shell may have gaps between its marks, so its centre is a mean and needn't be a level. Weight in a distant band can pull a mark far out, and the centre too.", "The U lowers the filled states of the shell that it acts on and raises the empty ones, so these figures depend on its size.", "The shares of the highest filled and the lowest empty state are means over any states that are degenerate with them. Those within 0.3 eV can differ, since a flatter band nearby can outweigh that state.", "The rest of the states lies in shells that aren't named, such as most elements' outer s, or in no orbital, as between the atoms. Most metals' empty p shells aren't projected on, so their neighbours' counts and shares take in part of that weight.", "The remaining notes are on the crystal's structure and ground state.", "r²SCAN+U puts Cu's and Ag's filled d levels too high, so such a compound's gap is typically 0.8 to 1.5 eV too narrow, and can close."], "structure": {"cell": {"a": 5.897, "b": 6.071, "c": 8.48}, "sites": [["Cu", "4e", 0, 0.25, 0.633], ["Pd", "4a", 0, 0, 0], ["Ga", "4c", 0.25, 0.25, 0.25], ["O", "8h", 0, 0.0319, 0.2385], ["O", "8i", 0.2286, 0.25, 0.0131]], "relaxed_in": "r²SCAN+U (U = 3 eV on Cu)", "starting_structure": "a calculated one from the Alexandria database"}, "values": {"filled_shells": {"Cu 3d": {"electrons_per_atom": 9.7, "centre_eV": -1.12, "lower_mark_eV": -3.6, "upper_mark_eV": -0.2}, "Pd 4d": {"electrons_per_atom": 8.0, "centre_eV": -4.23, "lower_mark_eV": -7.1, "upper_mark_eV": -1.9}, "Ga 4s": {"electrons_per_atom": 0.5, "centre_eV": -6.55, "lower_mark_eV": -7.9, "upper_mark_eV": -2.6}, "Ga 4p": {"electrons_per_atom": 0.7, "centre_eV": -5.21, "lower_mark_eV": -7.0, "upper_mark_eV": -2.1}, "O 2p": {"electrons_per_atom": 4.9, "centre_eV": -4.35, "lower_mark_eV": -7.0, "upper_mark_eV": -1.5}}, "shares_within_0.3_eV_of_the_valence_band_top_percent": {"Cu 3d": 64, "O 2p": 28, "Pd 4d": 4, "the rest": 3}, "shares_within_0.3_eV_of_the_conduction_band_bottom_percent": {"Pd 4d": 42, "O 2p": 33, "Cu 3d": 10, "Ga 4p": 3, "the rest": 11}, "shares_of_the_highest_filled_state_percent": {"Cu 3d": 59, "O 2p": 35, "Pd 4d": 4, "the rest": 2}, "shares_of_the_lowest_empty_state_percent": {"Pd 4d": 40, "O 2p": 22, "Cu 3d": 16, "Ga 4p": 7, "the rest": 15}}, "ground_state": {"method": "r²SCAN+U", "program": "our DFT code", "energy_above_hull_meV_per_atom": 54, "magnetic_order": "none"}, "run_times": {"this_property": ["Our DFT code, r²SCAN+U single point with density of states (14 atoms, 6×6×6 k-mesh, 12×12×12 k-mesh for the density of states): 38 s on 16 vCPUs (Intel Xeon)."]}}